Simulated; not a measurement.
{"formula": "Na2Pt3In", "space_group": "R-3m", "property": "plasma frequency and Fermi velocity", "method": {"name": "r²SCAN", "program": "The DFT code and BoltzTraP2 26.3.1", "known_error": "In our tests on 28 metals, its plasma frequencies missed the measured ones by 13% in the median and were mostly too high, most of all in the magnets Fe and FeSn, at 1.7 and 2.6 times the measured."}, "notes": ["BoltzTraP2 interpolated the bands from 189 irreducible k-points. The sums over the Fermi surface are at 300 K, without spin–orbit coupling. The plasma frequency is Drude's, unscreened. All electrons are taken to have one mean free path λ, which isn't calculated. Correlations that make electrons heavier are left out."], "caution": "The crystal's structure or ground state is in some doubt; see the notes after the results.", "structure": {"cell": {"a": 5.469, "c": 13.171}, "sites": [["Na", "6c", 0, 0, 0.3821], ["Pt", "9d", 0.5, 0, 0.5], ["In", "3a", 0, 0, 0]], "relaxed_in": "r²SCAN", "starting_structure": "a calculated one from the Alexandria database"}, "values": {"plasma_frequency_eV": 4.76, "rms_fermi_velocity_1e5_m_per_s": 6.62, "resistivity_times_mean_free_path_1e-16_ohm_m2": 15.3, "lowest_plasma_frequency_eV": 4.59, "highest_plasma_frequency_eV": 5.08, "resistivity_times_mean_free_path_along_best_axis_1e-16_ohm_m2": 13.6, "resistivity_times_mean_free_path_along_worst_axis_1e-16_ohm_m2": 16.3}, "ground_state": {"method": "r²SCAN", "program": "dft", "energy_above_hull_meV_per_atom": 7, "magnetic_order": "none"}, "notes_on_the_results": {"notes": ["The plasma frequency is 4.59 eV in the ab plane and 5.08 along c, with a root mean square of 4.76. On their own k-mesh, these sums have 0.37 states per eV and atom at the Fermi level.", "The resistivity times λ is 16.3 × 10⁻¹⁶ Ω m² in the ab plane and 13.6 along c, with a harmonic mean of 15.3.", "The remaining notes are on the crystal's structure and ground state.", "The crystal lies 7 meV per atom above another structure of this formula, one built by analogy with a form of Na₂LiPt₃, in space group P6_3/mmc."]}, "run_times": {"this_property": ["r²SCAN single point with band energies, 2 runs (6 atoms, 432 k-points): 13 s (bands at 85 k-points) and 36 s (bands at 189 k-points) on 4 vCPUs (Intel Xeon).", "r²SCAN single point with band energies (6 atoms, 432 k-points, bands at 320 k-points): 6 s on 16 vCPUs (Intel Xeon).", "BoltzTraP2, band interpolation and Boltzmann transport, 2 runs (6 atoms, 4 bands): 7 s (85 irreducible k-points) and 7 s (189 irreducible k-points) on 4 vCPUs (Intel Xeon).", "Together these used 5.8 vCPU-minutes."]}}